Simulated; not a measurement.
{"formula": "La3Tc2O10", "space_group": "C2/m", "property": "relaxed structure and formation energy", "method": {"name": "r²SCAN", "program": "dft", "known_error": "On oxides and halides in our tests, it missed measured formation enthalpies by 0.07 eV per atom and volumes by 1% on average. Its competing phases and elements may have used any of our builds. Put on one zero, their energies agreed within 0.13 meV per atom in nine of ten, but about one magnetic run in fifty ended in another state."}, "notes": ["A learned potential took the relaxation's first steps, and DFT finished it. No distortion of lower symmetry was looked for, except any that an order of spins or orbitals brings, so the crystal may be unstable against one.", "The hull is built from a list of measured and predicted phases of these elements, in the same method. Most of those were relaxed by a learned potential and then loosely by DFT, which in a few left the potential's cell as it was.", "In our tests the cohesive energies of 22 transition metals missed by 0.4 eV per atom on average, and a compound carries its elements' errors in proportion.", "The density takes Tc's mass number as 98.", "A label such as La1 counts that element's sites, in the structure's order.", "The formation energy is relative to double hcp La, hcp Tc and O₂ molecules.", "Our list of phases has no other structure of this formula, so none was compared.", "Technetium has no stable isotope, so this crystal is radioactive.", "Its gap is called direct or indirect in the zone of the magnetic cell, which is twice as large as the crystal's primitive cell and folds its bands.", "r²SCAN can choose the wrong magnetic order, or give one to a crystal that really has none."], "caution": "Some of these results are doubtful; see the notes after them.", "structure": {"cell": {"a": 7.859, "b": 7.801, "c": 7.14, "beta": 114.8}, "sites": [["La", "2a", 0, 0, 0], ["La", "4h", 0, 0.2586, 0.5], ["Tc", "4i", 0.3638, 0, 0.8274], ["O", "4i", 0.0953, 0, 0.7198], ["O", "4i", 0.3249, 0, 0.5261], ["O", "4i", 0.3532, 0, 0.0928], ["O", "8j", 0.1287, 0.2665, 0.2112]], "relaxed_in": "r²SCAN", "before_relaxation": {"source": "a guess, made by putting other elements into another crystal's structure, and relaxing or resizing it with learned potentials", "space_group": "C2/m", "cell": {"a": 7.88, "b": 7.783, "c": 7.142, "beta": 115.15}, "sites": [["La", "2a", 0, 0, 0], ["La", "4h", 0, 0.2583, 0.5], ["Tc", "4i", 0.3674, 0, 0.8312], ["O", "4i", 0.0983, 0, 0.7227], ["O", "4i", 0.3248, 0, 0.5282], ["O", "4i", 0.3543, 0, 0.0931], ["O", "8j", 0.1318, 0.2652, 0.2159]]}}, "values": {"formation_energy_eV_per_atom": -2.743, "energy_above_hull_meV_per_atom": 3, "cohesive_energy_eV_per_atom": 6.26, "band_gap_eV": 0.46, "gap_is_direct": false, "least_direct_gap_eV": 0.58, "density_g_per_cm3": 6.46, "volume_Å3_per_atom": 13.25, "magnetic_order": "antiferromagnetic", "kind_of_order_is_decided_in_this_method": true, "net_moment_μB_per_formula_unit": 0.0, "dimensions_of_bonding": 3, "is_polar": false, "nearest_neighbours_Å": {"Tc–O": 1.85, "La–O": 2.39}, "neighbours": {"La1": "8 O (2 at 2.41, 4 at 2.52 and 2 at 2.57 Å) [LaO₈ cube]", "La2": "8 O at 2.39 to 2.79 Å [4 more O at 3.20 to 3.24 Å]", "Tc": "6 O at 1.85 to 2.05 Å and 1 Tc at 2.50 Å [TcO₆ octahedron, uneven bonds, angles 81 to 102°]", "O1": "1 Tc at 1.92 Å and 3 La (1 at 2.41 and 2 at 2.47 Å)", "O2": "1 Tc at 2.04 Å and 2 La at 2.39 Å", "O3": "2 Tc at 1.93 and 2.05 Å (78° apart) and 1 La at 2.57 Å", "O4": "1 Tc at 1.85 Å and 3 La (1 at 2.52, 1 at 2.65 and 1 at 2.79 Å)"}, "shortest_distances_of_other_pairs_Å": {"La–Tc": 3.48, "La–La": 3.77}, "lowest_mixture_of_other_formulas": [{"formula": "La4Tc2O11", "space_group": "P4_2/n", "share_of_atoms": 0.567, "formation_energy_eV_per_atom": -2.955, "structure_is_by_analogy": true}, {"formula": "La2Tc2O9", "space_group": "P-1", "share_of_atoms": 0.433, "formation_energy_eV_per_atom": -2.473, "structure_is_by_analogy": true}], "energy_above_that_mixture_meV_per_atom": 3}, "notes_on_the_results": {"notes": ["Through its 8 O, La1 shares edges with 4 La and 2 Tc, and corners with 4 La and 6 Tc. Through its 8 O, La2 shares edges with 6 La and 4 Tc, and corners with 2 La. Through its 6 O, Tc shares edges with 5 La and 1 Tc, and corners with 3 La.", "The relaxed crystal is itself among the listed phases, one built by analogy with a form of La₃Re₂O₁₀.", "In r²SCAN, a gap as narrow as this crystal's is often half the real one, or less."]}, "run_times": {"relaxation_and_ground_state": ["The learned potential PET-MAD, first guess at the structure, which DFT may not use (15 atoms): 10 s on 4 vCPUs (AMD EPYC).", "r²SCAN single point, 2 runs (15 atoms): 11 s (96 k-points, light settings) and 16 s (45 k-points, spin-polarised) on 4 vCPUs (Intel Xeon).", "r²SCAN single point, 18 runs (spin-polarised): from 5 s (15 atoms, 96 k-points, light settings) to 36 s (30 atoms, 96 k-points) on 16 vCPUs, summing to 4.8 min.", "r²SCAN relaxation (15 atoms, 96 k-points, spin-polarised, 9 steps): 17 s on 16 vCPUs (AMD EPYC).", "r²SCAN single point with band energies, 2 runs (30 atoms, 96 k-points, spin-polarised): 67 s (bands at 46 k-points) and 2.3 min (bands at 193 k-points) on 16 vCPUs (Intel Xeon).", "Together these used 2.3 vCPU-hours."]}}